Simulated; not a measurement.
{"formula": "Cs3LaY2Se6", "space_group": "C2/m", "property": "electric field gradients and quadrupole couplings", "method": {"name": "r²SCAN+rVV10", "program": "dft", "known_error": "In our tests on 74 crystals, 83 quadrupole couplings of various elements lay typically 10% from the measured ones, and within 25% four times in five, though small ones can be far off."}, "notes": ["The gradients are for atoms at rest. Vzz is the tensor's principal value of largest size. A coupling is the size of eQVzz/h, for the isotope's tabulated quadrupole moment Q (Stone, IAEA, INDC(NDS)-0833, 2021). A site's number counts its element's sites in the structure's order.", "The remaining notes are on the crystal's structure and ground state.", "The gap in r²SCAN+rVV10 is typically 20 to 30% too narrow, by our tests."], "structure": {"cell": {"a": 7.439, "b": 12.883, "c": 8.681, "beta": 106.61}, "sites": [["Cs", "2a", 0, 0, 0], ["Cs", "4g", 0, 0.3361, 0], ["La", "2d", 0, 0.5, 0.5], ["Y", "4h", 0, 0.1669, 0.5], ["Se", "4i", 0.2175, 0, 0.6881], ["Se", "8j", 0.2358, 0.3274, 0.6894]], "relaxed_in": "r²SCAN+rVV10", "starting_structure": "a calculated one from the Alexandria database"}, "values": {"sites": {"Cs1": {"Vzz_1e21_V_per_m2": -14.1, "asymmetry": 0.04, "isotope": "133Cs", "quadrupole_coupling_size_MHz": 1.17, "highest_NQR_line_MHz": 0.251}, "Cs2": {"Vzz_1e21_V_per_m2": -13.9, "asymmetry": 0.0, "isotope": "133Cs", "quadrupole_coupling_size_MHz": 1.15, "highest_NQR_line_MHz": 0.247}, "La": {"Vzz_1e21_V_per_m2": 5.3, "asymmetry": 0.07, "Vzz_axis": "at 60° to its shortest bond (to Se)", "isotope": "139La", "quadrupole_coupling_size_MHz": 26.4, "highest_NQR_line_MHz": 5.66}, "Y": {"Vzz_1e21_V_per_m2": 1.41, "asymmetry": 0.08}, "Se1": {"Vzz_1e21_V_per_m2": -2.25, "asymmetry": 0.48}, "Se2": {"Vzz_1e21_V_per_m2": -2.24, "asymmetry": 0.37}}}, "ground_state": {"method": "r²SCAN+rVV10", "program": "dft", "energy_above_hull_meV_per_atom": 5, "magnetic_order": "none"}, "run_times": {"this_property": ["r²SCAN+rVV10 single point with electric field gradients (12 atoms, 100 k-points): 15 s on 16 vCPUs (Intel Xeon)."]}}